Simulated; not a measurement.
{"formula": "KLiO", "space_group": "Cmce", "property": "Seebeck coefficient against doping and temperature", "of": {"carriers": "electrons"}, "method": {"name": "Boltzmann equation at a constant relaxation time, on HSE06's bands with spin–orbit coupling, as our own script fitted them to its levels and r²SCAN's", "program": "The DFT code and BoltzTraP2 26.3.1", "known_error": "In our only tests with gaps over 1 eV in r²SCAN, on three oxides and TiCoSb, whose gaps reach 2.2 eV, it fell short of all 14 measured coefficients, typically by a third."}, "notes": ["BoltzTraP2 interpolated the bands from 240 k-points that symmetry leaves distinct, and misses further points near the edges by about 1 meV.", "Each mass is that of one parabolic band with as many electrons and the same conductivity or Seebeck coefficient.", "The values without an axis are for grains of all orientations side by side.", "While one sign of carrier conducts, the coefficient depends on how the relaxation time changes with energy, and not on its length. The second set of values has scattering in proportion to the density of states, which in doped crystals missed measurements by more, nearly always falling short, and sometimes had the wrong sign.", "The highest power factor is sought among the dopings of 10¹⁷ to 10²¹ per cm³ that give the coefficient the carriers' own sign, and leave the Fermi level within 0.5 eV of the gap.", "Doping only moves the Fermi level in the static crystal's bands, which is crude at 10²¹ per cm³. Phonon drag and polarons are left out, and whether the crystal can be so doped or so heated isn't calculated.", "The remaining notes are on the crystal's structure and ground state.", "The gap in r²SCAN is typically 20 to 30% too narrow, by our tests."], "caution": "Some of these results are doubtful; see the notes after them.", "structure": {"cell": {"a": 8.586, "b": 6.357, "c": 6.392}, "sites": [["K", "8d", 0.1771, 0, 0], ["Li", "8f", 0, 0.1249, 0.3739], ["O", "8f", 0, 0.1699, 0.6668]], "relaxed_in": "r²SCAN", "starting_structure": "a calculated one from the Materials Project"}, "values": {"net_doping_per_cm3": [1e+18, 1e+19, 1e+20, 1e+21], "seebeck_coefficient_microvolt_per_K": {"300 K": [-395, -205, -65, null], "600 K": [-486, -290, -118, null], "900 K": [-539, -343, -160, null]}, "seebeck_coefficient_with_scattering_by_density_of_states_microvolt_per_K": {"300 K": [-346, -163, -42, null], "600 K": [-437, -244, -83, null], "900 K": [-489, -294, -117, null]}, "seebeck_coefficient_by_axis_microvolt_per_K": {"a": {"300 K": [-395, -205, -64, null], "600 K": [-486, -290, -118, null], "900 K": [-539, -342, -160, null]}, "b": {"300 K": [-395, -206, -65, null], "600 K": [-486, -291, -118, null], "900 K": [-539, -343, -160, null]}, "c": {"300 K": [-395, -205, -65, null], "600 K": [-486, -291, -119, null], "900 K": [-539, -343, -160, null]}}, "conductivity_over_relaxation_time_1e18_per_ohm_m_s": {"300 K": [0.06, 0.6, 5.8, null], "600 K": [0.059, 0.58, 5.7, null], "900 K": [0.057, 0.57, 5.5, null]}, "conductivity_over_relaxation_time_by_axis_1e18_per_ohm_m_s": {"a": {"300 K": [0.076, 0.76, 7.2, null], "600 K": [0.074, 0.74, 7.1, null], "900 K": [0.072, 0.72, 7.0, null]}, "b": {"300 K": [0.052, 0.52, 5.0, null], "600 K": [0.051, 0.51, 4.9, null], "900 K": [0.05, 0.5, 4.8, null]}, "c": {"300 K": [0.052, 0.52, 5.0, null], "600 K": [0.051, 0.51, 4.9, null], "900 K": [0.05, 0.5, 4.8, null]}}, "fermi_level_above_the_conduction_band_bottom_eV": {"300 K": [-0.05, 0.02, 0.16, null], "600 K": [-0.16, -0.04, 0.15, null], "900 K": [-0.29, -0.11, 0.12, null]}, "conductivity_mass_in_electron_masses": {"300 K": [0.47, 0.47, 0.49, null], "600 K": [0.48, 0.48, 0.5, null], "900 K": [0.49, 0.49, 0.51, null]}, "seebeck_mass_in_electron_masses": {"300 K": [0.47, 0.47, 0.47, null], "600 K": [0.47, 0.47, 0.48, null], "900 K": [0.48, 0.48, 0.48, null]}, "highest_power_factor_over_relaxation_time_1e10_W_per_m_K2_s": {"300 K": 2.9, "600 K": 8.0, "900 K": 14}, "doping_at_that_power_factor_per_cm3": {"300 K": 3e+19, "600 K": 8e+19, "900 K": 1e+20}, "seebeck_coefficient_at_that_power_factor_microvolt_per_K": {"300 K": -129, "600 K": -135, "900 K": -134}, "gap_of_these_bands_eV": 4.11}, "ground_state": {"method": "r²SCAN", "program": "dft", "energy_above_hull_meV_per_atom": 8, "magnetic_order": "none"}, "notes_on_the_results": {"notes": ["The bands are r²SCAN's, corrected by a fit to HSE06's own levels at 74 k-points. Near the edges the fit misses a point that is left out of it by about 10 meV, on average.", "The bands have a gap of 4.11 eV, against a gap of 3.24 eV in r²SCAN with spin–orbit coupling.", "Within 0.3 eV of their bottom, the conduction bands have minima at Γ (one valley). Near the valence band's top the fit misses one of HSE06's own levels by 68 meV.", "A null Seebeck coefficient at one doping is where the Fermi level would lie over 0.5 eV beyond the gap, which wasn't calculated."]}, "run_times": {"this_property": ["r²SCAN+SOC single point with band energies, 5 runs (12 atoms, 60 k-points): from 8 s (bands at 12 k-points) to 25 s (bands at 153 k-points) on 16 vCPUs (AMD EPYC), summing to 68 s.", "Gaussian-process model of a hybrid's correction to the bands, 4 runs: 1 to 4 s each on 4 vCPUs (AMD EPYC), summing to 9 s.", "HSE06+SOC single point with band energies, 3 runs (12 atoms, 32 k-points, light settings): from 50 s (bands at 19 k-points) to 68 s (bands at 24 k-points) on 16 vCPUs (AMD EPYC), summing to 2.8 min.", "BoltzTraP2, band interpolation and Boltzmann transport (12 atoms, 11 bands, 240 irreducible k-points): 7 s on 4 vCPUs (AMD EPYC).", "BoltzTraP2, band interpolation and search for valleys (12 atoms, 11 bands, 240 irreducible k-points): 3 s on 4 vCPUs (AMD EPYC).", "Together these used 65 vCPU-minutes."]}}